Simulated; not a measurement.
{"formula": "LiRuO2", "space_group": "Pnnm", "property": "magnetic moments under pressure", "method": {"name": "r²SCAN, from cells of slightly less and more volume with the shape and atoms relaxed, at 0 K", "program": "dft", "known_error": "In our tests of r²SCAN on three strongly magnetic metals, the net moment's fall with pressure was within 12% of the measured one in two of them, but three times too small in YFe₂, and in 29 crystals whose d ln m/d ln V was 1 or more, another meta-GGA found no magnetic order in half, and typically differed by a factor of two in the rest."}, "notes": ["The remaining notes are on the crystal's structure and ground state.", "Without a U, r²SCAN can turn an insulating oxide or halide with moments into a metal.", "r²SCAN can give a metal moments that are too large, or that the real one lacks, and can choose the wrong order."], "caution": "The crystal's structure or ground state is in some doubt; see the notes after the results.", "structure": {"cell": {"a": 4.978, "b": 5.083, "c": 2.743}, "sites": [["Li", "2a", 0, 0, 0], ["Ru", "2c", 0, 0.5, 0], ["O", "4g", 0.3297, 0.2516, 0]], "relaxed_in": "r²SCAN", "starting_structure": "a calculated one from the Materials Project"}, "values": {"log_moment_slope_with_log_volume": null, "hydrostatic_bulk_modulus_GPa": 213}, "ground_state": {"method": "r²SCAN", "program": "dft", "energy_above_hull_meV_per_atom": 93, "magnetic_order": "ferromagnetic", "kind_of_order_is_decided_in_this_method": false}, "notes_on_the_results": {"notes": ["With 2% less and more volume (steps of 0.02 in ln V), and the shape and atoms relaxed, in the same magnetic order, the pressure changes by +4.44 and −4.06 GPa, which is a bulk modulus of 213 GPa. Each 1% of volume changes a by 0.38%, b by 0.25% and c by 0.37%.", "The moments are too weak for a slope, at 0.044 μB per atom. From the squeezed cell to the stretched one, the integral of the spin density's size is 0.039, 0.044 and 0.051 μB per atom.", "The remaining notes are on the crystal's structure and ground state.", "The magnetic order is undecided, since the lowest states are too close to rank with confidence."]}, "run_times": {"this_property": ["r²SCAN relaxation in a fixed cell, 8 runs (8 atoms, 1,274 k-points, spin-polarised): from 12 s (1 step) to 24 s (4 steps) on 16 vCPUs (AMD EPYC), summing to 2.0 min."]}}